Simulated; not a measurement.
{"formula": "Y6Zn5", "space_group": "Immm", "property": "magnetic moments under pressure", "method": {"name": "r²SCAN, from cells of slightly less and more volume with the shape and atoms relaxed, at 0 K", "program": "dft", "known_error": "In our tests of r²SCAN on three strongly magnetic metals, the net moment's fall with pressure was within 12% of the measured one in two of them, but three times too small in YFe₂, and in 29 crystals whose d ln m/d ln V was 1 or more, another meta-GGA found no magnetic order in half, and typically differed by a factor of two in the rest."}, "caution": "The crystal's structure or ground state is in some doubt; see the notes after the results.", "values": {"log_moment_slope_with_log_volume": null, "hydrostatic_bulk_modulus_GPa": 56.0}, "structure": {"cell": {"a": 4.986, "b": 7.148, "c": 14.93}, "sites": [["Y", "4g", 0, 0.2506, 0], ["Y", "8l", 0, 0.2476, 0.3364], ["Zn", "2b", 0, 0.5, 0.5], ["Zn", "4i", 0, 0, 0.1698], ["Zn", "4j", 0.5, 0, 0.3281]], "relaxed_in": "r²SCAN", "starting_structure": "a calculated one from the Alexandria database"}, "ground_state": {"method": "r²SCAN", "program": "dft", "energy_above_hull_meV_per_atom": 69, "magnetic_order": "ferromagnetic", "kind_of_order_is_decided_in_this_method": false}, "notes_on_the_results": {"notes": ["With 2% less and more volume (steps of 0.02 in ln V), and the shape and atoms relaxed, in the same magnetic order, the pressure changes by +1.16 and −1.08 GPa, which is a bulk modulus of 56.0 GPa. Each 1% of volume changes a by 0.35%, b by 0.29% and c by 0.36%.", "The moments are too weak for a slope, at 0.035 μB per atom. From the squeezed cell to the stretched one, the integral of the spin density's size is 0.040, 0.035 and 0.029 μB per atom.", "The remaining notes are on the crystal's structure and ground state.", "DFT often gives a metal weak moments that the real one lacks, so this one's may not be real."]}, "run_times": {"this_property": ["r²SCAN relaxation in a fixed cell, 6 runs (11 atoms, 320 k-points, spin-polarised): from 34 s (3 steps) to 3.5 min (4 steps) on 16 vCPUs, summing to 12 min."]}}